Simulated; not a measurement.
{"material": "amorphous BeO on InP", "family": "amorphous insulators on silicon, germanium and other cubic channels", "design": {"channel": "InP", "host": "Be", "guest": null, "share": 0.5, "nitrogen": 0}, "what": "one periodic stack of amorphous BeO and InP(001), with two interfaces", "formula": "Be105In48O117P40", "method": "A stack is periodic, with two abrupt interfaces on InP(001), and has no native oxide, interlayer, hydrogen or fixed charge. Both of the channel's faces end in In. The insulator has just enough extra anions to take the electrons of the faces' cut bonds. The insulator was melted and quenched between the faces by the learned potential PET-MAD, with every mass set to 25 u, under restraints that keep the channel whole, its back bonds free of anions, the anions apart and the film unpolarised. Then r²SCAN relaxed it for up to about eight steps at one k-point, with the channel's inner planes held, and lined up the two sides by the potentials at their atoms. The insulator's edges are medians over 6 cells of the glass alone, which PET-MAD quenched and r²SCAN relaxed. They are from PBE0 with 1/ε∞ of exact exchange, in one snapshot of PET-MAD's zero-point and 300 K vibrations. The channel's edges are HSE06's at r²SCAN's lattice, with the valence edge raised as spin–orbit coupling raises r²SCAN's. The code is our DFT code, but for the channel's lattice and spin–orbit shift and the glass's ε∞, which are VASP's.", "check_against_measurements": {"summary": "This method failed its check, against internal photoemission from one group on 12 channels and photoemission from seven groups on silicon. Between channels, a change in the insulator's conduction edge over the channel's valence edge was 0.68 eV off (root mean square), where 0.5 was allowed and predicting no change gives 0.70. A change of insulator was 0.69 eV off for electrons, against 0.64, and 0.87 for holes, against 0.92. Without silica, both were about twice as far off as predicting no change. Against internal photoemission, the conduction edges of insulators other than silica lay 0.5 eV too low on silicon, on average, and 0.5 eV too high on germanium. Barriers for holes were 0.7 eV too high on average, and Al₂O₃'s and HfO₂'s on silicon 0.9 to 2.3 eV too high. Nine of the alloy channels weren't compared, SiGe among them. The channel's gap, which the barrier for electrons subtracts, is unchecked, as are the density, the permittivity and the bonds.", "properties": {}}, "caveats": ["The potential feels no long-range field, and it sets where the ions near the interface end up, and so the interface's dipole. Melting eight pairs again in r²SCAN moved their mean barriers by up to 0.7 eV, and the standard errors leave that out.", "A stack has a gap if r²SCAN gives it over 0.3 eV at its one k-point. The others are averaged in, and the mean is unsound if they are the majority.", "By our own rule, a cell is partly crystallised if its cations' strongest Bragg peak is over half a perfect crystal's. Glassy ones have 0.15 to 0.4 of it, and some lie between.", "The hybrid's gaps of these glasses can miss those of real films by about 2 eV either way. Silica's is 9.9 eV against a measured 8.9 (Afanas'ev and Stesmans, 2000)."], "this_stack": {"electron_barrier_ev": 3.898, "hole_barrier_ev": 3.108, "r2scan_gap_at_one_k_point_ev": 1.533}, "mean_of_all_stacks": {"electron_barrier_ev": 4.025, "hole_barrier_ev": 2.981, "percent_with_a_gap": 100.0}, "partly_crystallised": false, "strongest_bragg_peak_of_the_cations": 0.166, "mean_atom_of_the_channel_faces": {"bonds_to_insulator_anions": 2.438, "bonds_to_insulator_cations": 0.375, "bonds_along_the_face": 0.0, "share_with_under_four_bonds": 0.0}, "largest_force_left_ev_angstrom": 0.096, "quench_ps": 15.3, "structure_from_learned_potential": {"lattice_angstrom": [[11.81, 0.0, 0.0], [0.0, 11.81, 0.0], [0.0, 0.0, 31.395]], "sites_fractional": [["In", 0.9895, 0.0185, 0.4612], ["In", 0.252, 0.2402, 0.4727], ["In", 0.048, 0.5274, 0.4694], ["In", 0.2449, 0.7755, 0.4738], ["In", 0.5153, 0.9812, 0.4916], ["In", 0.7181, 0.22, 0.4694], ["In", 0.4903, 0.479, 0.4701], ["In", 0.7678, 0.7653, 0.4699], ["P", 0.1386, 0.3772, 0.4227], ["P", 0.3836, 0.1105, 0.4295], ["P", 0.1228, 0.8854, 0.422], ["P", 0.3749, 0.6336, 0.4298], ["P", 0.623, 0.3704, 0.4223], ["P", 0.8577, 0.1313, 0.4168], ["P", 0.6213, 0.8762, 0.4277], ["P", 0.8846, 0.6228, 0.4268], ["In", 0.0019, 0.2564, 0.3771], ["In", 0.2568, 0.0065, 0.377], ["In", 0.0005, 0.751, 0.3765], ["In", 0.2577, 0.5068, 0.3768], ["In", 0.4925, 0.2427, 0.378], ["In", 0.7413, 0.9931, 0.3752], ["In", 0.4998, 0.7509, 0.3788], ["In", 0.7527, 0.4998, 0.3777], ["P", 0.125, 0.125, 0.3291], ["P", 0.375, 0.375, 0.3291], ["P", 0.125, 0.625, 0.3291], ["P", 0.375, 0.875, 0.3291], ["P", 0.625, 0.125, 0.3291], ["P", 0.875, 0.375, 0.3291], ["P", 0.625, 0.625, 0.3291], ["P", 0.875, 0.875, 0.3291], ["In", 0.0, 0.0, 0.2821], ["In", 0.25, 0.25, 0.2821], ["In", 0.0, 0.5, 0.2821], ["In", 0.25, 0.75, 0.2821], ["In", 0.5, 0.0, 0.2821], ["In", 0.75, 0.25, 0.2821], ["In", 0.5, 0.5, 0.2821], ["In", 0.75, 0.75, 0.2821], ["P", 0.125, 0.375, 0.2351], ["P", 0.375, 0.125, 0.2351], ["P", 0.125, 0.875, 0.2351], ["P", 0.375, 0.625, 0.2351], ["P", 0.625, 0.375, 0.2351], ["P", 0.875, 0.125, 0.2351], ["P", 0.625, 0.875, 0.2351], ["P", 0.875, 0.625, 0.2351], ["In", 0.0, 0.25, 0.1881], ["In", 0.25, 0.0, 0.1881], ["In", 0.0, 0.75, 0.1881], ["In", 0.25, 0.5, 0.1881], ["In", 0.5, 0.25, 0.1881], ["In", 0.75, 0.0, 0.1881], ["In", 0.5, 0.75, 0.1881], ["In", 0.75, 0.5, 0.1881], ["P", 0.125, 0.125, 0.1411], ["P", 0.375, 0.375, 0.1411], ["P", 0.125, 0.625, 0.1411], ["P", 0.375, 0.875, 0.1411], ["P", 0.625, 0.125, 0.1411], ["P", 0.875, 0.375, 0.1411], ["P", 0.625, 0.625, 0.1411], ["P", 0.875, 0.875, 0.1411], ["In", 0.9976, 0.0018, 0.096], ["In", 0.258, 0.2458, 0.0956], ["In", 0.0021, 0.4984, 0.0949], ["In", 0.2583, 0.7441, 0.0938], ["In", 0.5101, 0.9884, 0.0952], ["In", 0.7529, 0.25, 0.0954], ["In", 0.4952, 0.5076, 0.0932], ["In", 0.7535, 0.7464, 0.091], ["P", 0.1434, 0.3863, 0.0522], ["P", 0.3852, 0.1151, 0.0507], ["P", 0.1232, 0.8714, 0.0546], ["P", 0.389, 0.636, 0.0399], ["P", 0.632, 0.3842, 0.0495], ["P", 0.8844, 0.1341, 0.0487], ["P", 0.6409, 0.8844, 0.0433], ["P", 0.8833, 0.6157, 0.0426], ["In", 0.0348, 0.2421, 0.0083], ["In", 0.2463, 0.9916, 0.0085], ["In", 0.0096, 0.7574, 0.0021], ["In", 0.2377, 0.5238, 0.9982], ["In", 0.5282, 0.2341, 0.0118], ["In", 0.7746, 0.0185, 0.9952], ["In", 0.53, 0.7602, 0.9915], ["In", 0.7691, 0.4759, 0.9973], ["O", 0.7185, 0.9479, 0.9376], ["Be", 0.9837, 0.5067, 0.7175], ["Be", 0.8103, 0.3462, 0.549], ["O", 0.0545, 0.1862, 0.486], ["O", 0.5626, 0.4295, 0.8538], ["Be", 0.2839, 0.8917, 0.6717], ["Be", 0.0807, 0.1261, 0.531], ["O", 0.4416, 0.1046, 0.7215], ["O", 0.3385, 0.9017, 0.5096], ["Be", 0.7935, 0.0347, 0.9041], ["Be", 0.8433, 0.6663, 0.7344], ["Be", 0.1967, 0.3335, 0.9434], ["Be", 0.1837, 0.1149, 0.9368], ["O", 0.8928, 0.8735, 0.9802], ["Be", 0.1029, 0.6596, 0.6713], ["Be", 0.3641, 0.8452, 0.8212], ["O", 0.6421, 0.9056, 0.8653], ["Be", 0.9778, 0.2782, 0.5126], ["Be", 0.4281, 0.1142, 0.9313], ["Be", 0.0816, 0.7011, 0.5443], ["Be", 0.3056, 0.0442, 0.8293], ["O", 0.4022, 0.3936, 0.8015], ["Be", 0.9376, 0.4615, 0.8478], ["O", 0.1411, 0.1165, 0.9851], ["Be", 0.6272, 0.4022, 0.8983], ["O", 0.6708, 0.756, 0.8033], ["O", 0.2968, 0.4149, 0.9504], ["Be", 0.378, 0.1298, 0.762], ["O", 0.2033, 0.3532, 0.8439], ["Be", 0.5947, 0.1853, 0.9329], ["Be", 0.0853, 0.3713, 0.5631], ["O", 0.3256, 0.7993, 0.7772], ["O", 0.8166, 0.4561, 0.6501], ["O", 0.7506, 0.0908, 0.8621], ["O", 0.8946, 0.7086, 0.7778], ["O", 0.9936, 0.5753, 0.6716], ["Be", 0.9281, 0.7048, 0.6622], ["O", 0.5709, 0.2113, 0.8303], ["Be", 0.4002, 0.3657, 0.5423], ["Be", 0.0614, 0.9175, 0.6608], ["O", 0.5949, 0.9368, 0.7062], ["O", 0.4172, 0.6314, 0.6388], ["O", 0.1451, 0.5721, 0.8672], ["O", 0.2703, 0.3966, 0.6412], ["O", 0.2848, 0.2144, 0.6871], ["O", 0.8432, 0.28, 0.5099], ["Be", 0.4097, 0.8141, 0.5384], ["Be", 0.7145, 0.9845, 0.8343], ["Be", 0.3957, 0.5331, 0.7997], ["Be", 0.9555, 0.2802, 0.6042], ["O", 0.0647, 0.9906, 0.6141], ["O", 0.5951, 0.4911, 0.5241], ["O", 0.4121, 0.0672, 0.804], ["O", 0.4612, 0.3258, 0.724], ["O", 0.2194, 0.5997, 0.6787], ["Be", 0.8286, 0.9415, 0.6084], ["O", 0.5179, 0.44, 0.9285], ["O", 0.4601, 0.7952, 0.8466], ["O", 0.3265, 0.0361, 0.9399], ["Be", 0.2127, 0.2718, 0.7257], ["O", 0.5567, 0.6386, 0.5833], ["Be", 0.5982, 0.9466, 0.9104], ["O", 0.0034, 0.3997, 0.8829], ["Be", 0.4791, 0.5218, 0.8797], ["Be", 0.6048, 0.7197, 0.5469], ["O", 0.0679, 0.577, 0.7505], ["O", 0.1337, 0.6586, 0.5015], ["O", 0.8462, 0.0683, 0.604], ["Be", 0.0228, 0.6776, 0.7767], ["O", 0.0146, 0.4246, 0.5224], ["O", 0.2637, 0.921, 0.8382], ["O", 0.8393, 0.6974, 0.6243], ["O", 0.2808, 0.5799, 0.7791], ["Be", 0.6709, 0.1926, 0.8617], ["O", 0.8505, 0.356, 0.9563], ["O", 0.3893, 0.3061, 0.8752], ["O", 0.0607, 0.2493, 0.79], ["O", 0.8494, 0.8993, 0.8205], ["Be", 0.966, 0.0491, 0.9204], ["O", 0.0223, 0.0011, 0.5323], ["Be", 0.9477, 0.9732, 0.8008], ["O", 0.3591, 0.5272, 0.8588], ["Be", 0.7526, 0.2132, 0.6972], ["Be", 0.0526, 0.9146, 0.5737], ["Be", 0.0403, 0.152, 0.7582], ["O", 0.4659, 0.2748, 0.5658], ["Be", 0.307, 0.6776, 0.6551], ["O", 0.3036, 0.7085, 0.9065], ["Be", 0.5359, 0.161, 0.5526], ["O", 0.0449, 0.7777, 0.6658], ["Be", 0.3121, 0.0173, 0.5431], ["O", 0.7088, 0.5221, 0.9041], ["Be", 0.2426, 0.7405, 0.9489], ["Be", 0.9702, 0.3736, 0.9298], ["O", 0.1285, 0.8078, 0.5671], ["Be", 0.2699, 0.6033, 0.8802], ["O", 0.6477, 0.6197, 0.9699], ["O", 0.9272, 0.4298, 0.8007], ["Be", 0.8252, 0.4936, 0.7812], ["Be", 0.0877, 0.6828, 0.8529], ["Be", 0.3708, 0.3424, 0.7578], ["O", 0.2159, 0.1368, 0.8419], ["Be", 0.195, 0.0348, 0.6193], ["O", 0.8061, 0.4771, 0.555], ["Be", 0.5734, 0.8046, 0.6994], ["O", 0.3845, 0.8887, 0.7016], ["O", 0.5424, 0.0714, 0.9149], ["O", 0.4458, 0.0522, 0.5536], ["Be", 0.8958, 0.053, 0.7222], ["Be", 0.7484, 0.7604, 0.6528], ["O", 0.0327, 0.2389, 0.5611], ["O", 0.6959, 0.3367, 0.7038], ["Be", 0.4072, 0.8118, 0.7394], ["O", 0.284, 0.2312, 0.7683], ["Be", 0.8302, 0.8595, 0.9352], ["Be", 0.1207, 0.4397, 0.8656], ["Be", 0.4162, 0.014, 0.6009], ["O", 0.463, 0.2359, 0.9497], ["O", 0.6864, 0.1206, 0.672], ["Be", 0.149, 0.8729, 0.8232], ["Be", 0.8917, 0.7269, 0.5819], ["Be", 0.4914, 0.3174, 0.8386], ["O", 0.1253, 0.7414, 0.8067], ["O", 0.6399, 0.0158, 0.7919], ["O", 0.8642, 0.1277, 0.9362], ["O", 0.6756, 0.1794, 0.9758], ["O", 0.5176, 0.6372, 0.9012], ["Be", 0.2469, 0.7017, 0.7849], ["O", 0.1483, 0.6663, 0.9717], ["O", 0.616, 0.4121, 0.6047], ["O", 0.7865, 0.9701, 0.7255], ["O", 0.9859, 0.3738, 0.7204], ["Be", 0.215, 0.219, 0.5699], ["Be", 0.412, 0.3521, 0.9278], ["O", 0.2209, 0.3527, 0.5641], ["O", 0.9002, 0.9453, 0.9008], ["O", 0.6061, 0.1316, 0.5074], ["Be", 0.7278, 0.6382, 0.929], ["O", 0.6205, 0.7316, 0.6622], ["Be", 0.2597, 0.2652, 0.6434], ["Be", 0.5498, 0.2937, 0.6053], ["Be", 0.1919, 0.5222, 0.7504], ["O", 0.6256, 0.1676, 0.5942], ["O", 0.4805, 0.0322, 0.6421], ["O", 0.8635, 0.9033, 0.4896], ["O", 0.2242, 0.2288, 0.919], ["Be", 0.801, 0.7864, 0.8004], ["Be", 0.8509, 0.8927, 0.6909], ["Be", 0.59, 0.8164, 0.8381], ["Be", 0.9418, 0.5063, 0.5582], ["Be", 0.2523, 0.8156, 0.5913], ["Be", 0.6673, 0.9739, 0.7473], ["O", 0.6764, 0.2723, 0.9042], ["O", 0.3451, 0.7319, 0.5664], ["O", 0.9529, 0.9832, 0.6799], ["O", 0.7286, 0.5118, 0.8132], ["Be", 0.2632, 0.2462, 0.8736], ["O", 0.1956, 0.9925, 0.6725], ["O", 0.9709, 0.6398, 0.5589], ["Be", 0.9491, 0.8828, 0.8614], ["O", 0.0013, 0.7612, 0.8733], ["O", 0.0505, 0.9569, 0.8345], ["Be", 0.6011, 0.501, 0.8147], ["Be", 0.5759, 0.1329, 0.6417], ["Be", 0.9908, 0.3486, 0.7702], ["O", 0.5136, 0.253, 0.6553], ["Be", 0.7635, 0.5422, 0.859], ["Be", 0.7779, 0.439, 0.6961], ["Be", 0.3294, 0.4011, 0.8442], ["Be", 0.5697, 0.559, 0.9346], ["Be", 0.2966, 0.4254, 0.5949], ["Be", 0.4419, 0.7454, 0.8943], ["O", 0.8712, 0.1841, 0.7152], ["Be", 0.5433, 0.0963, 0.8077], ["Be", 0.5656, 0.3238, 0.6945], ["O", 0.2945, 0.844, 0.9723], ["Be", 0.3712, 0.9116, 0.9419], ["O", 0.5181, 0.5822, 0.7946], ["O", 0.0891, 0.0609, 0.9074], ["Be", 0.9785, 0.2477, 0.694], ["O", 0.2889, 0.9631, 0.5913], ["O", 0.8284, 0.5318, 0.7323], ["O", 0.2254, 0.1281, 0.5323], ["Be", 0.7579, 0.1655, 0.5998], ["O", 0.2317, 0.4112, 0.7264], ["O", 0.719, 0.6806, 0.5261], ["O", 0.813, 0.2892, 0.594], ["O", 0.8877, 0.5763, 0.8625], ["Be", 0.5407, 0.6671, 0.6331], ["O", 0.8965, 0.8632, 0.575], ["Be", 0.5484, 0.4947, 0.5732], ["O", 0.8374, 0.7533, 0.6986], ["O", 0.2227, 0.1687, 0.6143], ["O", 0.3719, 0.3646, 0.4946], ["O", 0.4883, 0.8503, 0.9322], ["Be", 0.7462, 0.4066, 0.6121], ["O", 0.7633, 0.8994, 0.6483], ["O", 0.9977, 0.4263, 0.6004], ["O", 0.1039, 0.1825, 0.7162], ["O", 0.8151, 0.7274, 0.9198], ["O", 0.4004, 0.4856, 0.5726], ["Be", 0.9095, 0.9293, 0.5327], ["Be", 0.4231, 0.2172, 0.6942], ["Be", 0.1928, 0.1151, 0.6895], ["Be", 0.1191, 0.0544, 0.8609], ["Be", 0.1844, 0.2469, 0.8077], ["Be", 0.4116, 0.6278, 0.5871], ["Be", 0.7002, 0.9914, 0.6799], ["Be", 0.9595, 0.0799, 0.6343], ["O", 0.0734, 0.3556, 0.9588], ["Be", 0.5714, 0.6925, 0.7781], ["O", 0.9756, 0.0421, 0.7635], ["Be", 0.7803, 0.2392, 0.9435], ["Be", 0.2476, 0.4689, 0.6805], ["O", 0.2621, 0.7929, 0.6415], ["O", 0.5211, 0.7509, 0.7393], ["Be", 0.9037, 0.6854, 0.8875], ["O", 0.537, 0.8216, 0.5306], ["Be", 0.939, 0.4889, 0.6388], ["Be", 0.7124, 0.5484, 0.5324], ["O", 0.9842, 0.212, 0.645], ["Be", 0.4693, 0.9955, 0.6927]]}, "structure_after_r2scan": {"lattice_angstrom": [[11.81, 0.0, 0.0], [0.0, 11.81, 0.0], [0.0, 0.0, 31.395]], "sites_fractional": [["In", 0.9844, 0.0171, 0.459], ["In", 0.2436, 0.2402, 0.4711], ["In", 0.0419, 0.525, 0.467], ["In", 0.2395, 0.773, 0.4742], ["In", 0.5072, 0.9835, 0.4885], ["In", 0.7121, 0.2175, 0.4674], ["In", 0.4842, 0.4781, 0.4678], ["In", 0.7617, 0.7652, 0.4681], ["P", 0.1354, 0.3772, 0.4209], ["P", 0.3793, 0.1116, 0.4291], ["P", 0.1203, 0.8842, 0.4216], ["P", 0.3715, 0.635, 0.4294], ["P", 0.6199, 0.3704, 0.4211], ["P", 0.8536, 0.1314, 0.4151], ["P", 0.6163, 0.8767, 0.4264], ["P", 0.8794, 0.6224, 0.4258], ["In", 0.0001, 0.2548, 0.3766], ["In", 0.2553, 0.0045, 0.377], ["In", 0.9987, 0.7497, 0.3765], ["In", 0.2572, 0.5069, 0.3766], ["In", 0.4907, 0.2411, 0.3777], ["In", 0.7391, 0.9904, 0.3747], ["In", 0.498, 0.7494, 0.3782], ["In", 0.7509, 0.4983, 0.3773], ["P", 0.125, 0.125, 0.3291], ["P", 0.375, 0.375, 0.3291], ["P", 0.125, 0.625, 0.3291], ["P", 0.375, 0.875, 0.3291], ["P", 0.625, 0.125, 0.3291], ["P", 0.875, 0.375, 0.3291], ["P", 0.625, 0.625, 0.3291], ["P", 0.875, 0.875, 0.3291], ["In", 0.0, 0.0, 0.2821], ["In", 0.25, 0.25, 0.2821], ["In", 0.0, 0.5, 0.2821], ["In", 0.25, 0.75, 0.2821], ["In", 0.5, 0.0, 0.2821], ["In", 0.75, 0.25, 0.2821], ["In", 0.5, 0.5, 0.2821], ["In", 0.75, 0.75, 0.2821], ["P", 0.125, 0.375, 0.2351], ["P", 0.375, 0.125, 0.2351], ["P", 0.125, 0.875, 0.2351], ["P", 0.375, 0.625, 0.2351], ["P", 0.625, 0.375, 0.2351], ["P", 0.875, 0.125, 0.2351], ["P", 0.625, 0.875, 0.2351], ["P", 0.875, 0.625, 0.2351], ["In", 0.0, 0.25, 0.1881], ["In", 0.25, 0.0, 0.1881], ["In", 0.0, 0.75, 0.1881], ["In", 0.25, 0.5, 0.1881], ["In", 0.5, 0.25, 0.1881], ["In", 0.75, 0.0, 0.1881], ["In", 0.5, 0.75, 0.1881], ["In", 0.75, 0.5, 0.1881], ["P", 0.125, 0.125, 0.1411], ["P", 0.375, 0.375, 0.1411], ["P", 0.125, 0.625, 0.1411], ["P", 0.375, 0.875, 0.1411], ["P", 0.625, 0.125, 0.1411], ["P", 0.875, 0.375, 0.1411], ["P", 0.625, 0.625, 0.1411], ["P", 0.875, 0.875, 0.1411], ["In", 0.9961, 0.0025, 0.0958], ["In", 0.257, 0.2457, 0.0954], ["In", 0.0006, 0.4986, 0.0945], ["In", 0.2571, 0.744, 0.093], ["In", 0.5079, 0.9896, 0.0949], ["In", 0.7519, 0.2498, 0.0949], ["In", 0.4944, 0.5079, 0.0927], ["In", 0.7516, 0.7459, 0.0904], ["P", 0.1381, 0.3814, 0.0511], ["P", 0.3773, 0.1097, 0.0493], ["P", 0.1148, 0.8654, 0.0539], ["P", 0.383, 0.6317, 0.0381], ["P", 0.6263, 0.3799, 0.0482], ["P", 0.8773, 0.1283, 0.0471], ["P", 0.6343, 0.8806, 0.0421], ["P", 0.8758, 0.6099, 0.0411], ["In", 0.0285, 0.236, 0.0077], ["In", 0.2371, 0.9849, 0.0075], ["In", 0.0003, 0.7525, 0.0007], ["In", 0.2285, 0.5178, 0.9968], ["In", 0.5207, 0.2285, 0.0111], ["In", 0.7651, 0.0102, 0.9935], ["In", 0.5209, 0.7579, 0.9901], ["In", 0.7608, 0.4693, 0.9951], ["O", 0.7046, 0.9392, 0.9357], ["Be", 0.9717, 0.4998, 0.7147], ["Be", 0.801, 0.3472, 0.5456], ["O", 0.0488, 0.1871, 0.4833], ["O", 0.5484, 0.4215, 0.8532], ["Be", 0.2718, 0.886, 0.6682], ["Be", 0.0717, 0.127, 0.5286], ["O", 0.423, 0.0933, 0.7189], ["O", 0.3332, 0.9041, 0.5067], ["Be", 0.7792, 0.0262, 0.9024], ["Be", 0.8273, 0.6597, 0.7315], ["Be", 0.1818, 0.3259, 0.9421], ["Be", 0.1711, 0.1053, 0.9351], ["O", 0.8816, 0.8649, 0.9769], ["Be", 0.0879, 0.6549, 0.6675], ["Be", 0.3484, 0.8331, 0.8188], ["O", 0.6267, 0.8975, 0.8632], ["Be", 0.9706, 0.2781, 0.5098], ["Be", 0.4152, 0.1073, 0.9299], ["Be", 0.0718, 0.7002, 0.5408], ["Be", 0.2907, 0.0342, 0.8278], ["O", 0.3905, 0.3834, 0.8015], ["Be", 0.9226, 0.4509, 0.8452], ["O", 0.1299, 0.1073, 0.9834], ["Be", 0.6152, 0.396, 0.8977], ["O", 0.6552, 0.7475, 0.8012], ["O", 0.2828, 0.407, 0.9482], ["Be", 0.3613, 0.1168, 0.7598], ["O", 0.1895, 0.3441, 0.8419], ["Be", 0.5815, 0.1776, 0.9321], ["Be", 0.0758, 0.3689, 0.5607], ["O", 0.3108, 0.786, 0.7746], ["O", 0.805, 0.4483, 0.6483], ["O", 0.7361, 0.0823, 0.8603], ["O", 0.8789, 0.7018, 0.7749], ["O", 0.9792, 0.5701, 0.669], ["Be", 0.9132, 0.6987, 0.6587], ["O", 0.556, 0.2018, 0.8287], ["Be", 0.3938, 0.3652, 0.5392], ["Be", 0.0449, 0.9096, 0.6566], ["O", 0.5813, 0.9274, 0.7045], ["O", 0.4037, 0.6301, 0.6344], ["O", 0.1306, 0.5624, 0.8658], ["O", 0.2623, 0.3938, 0.6378], ["O", 0.2737, 0.2127, 0.6849], ["O", 0.837, 0.279, 0.5073], ["Be", 0.4041, 0.8168, 0.5356], ["Be", 0.699, 0.9767, 0.8327], ["Be", 0.3804, 0.5228, 0.7983], ["Be", 0.9449, 0.2779, 0.6012], ["O", 0.0545, 0.9881, 0.6114], ["O", 0.588, 0.4883, 0.5219], ["O", 0.3967, 0.0573, 0.8018], ["O", 0.4535, 0.3123, 0.7243], ["O", 0.2044, 0.5968, 0.673], ["Be", 0.8147, 0.9378, 0.6056], ["O", 0.5031, 0.4325, 0.9279], ["O", 0.4454, 0.7851, 0.8443], ["O", 0.3125, 0.0297, 0.9364], ["Be", 0.1998, 0.2705, 0.7228], ["O", 0.5463, 0.6372, 0.5799], ["Be", 0.584, 0.9385, 0.9088], ["O", 0.9882, 0.3892, 0.8803], ["Be", 0.4647, 0.5127, 0.8794], ["Be", 0.5965, 0.72, 0.5443], ["O", 0.0521, 0.5702, 0.7482], ["O", 0.1264, 0.6552, 0.499], ["O", 0.8333, 0.0649, 0.601], ["Be", 0.0064, 0.6694, 0.775], ["O", 0.0092, 0.4227, 0.5197], ["O", 0.2487, 0.9105, 0.8354], ["O", 0.8254, 0.6927, 0.6206], ["O", 0.2644, 0.5669, 0.7775], ["Be", 0.6552, 0.183, 0.8609], ["O", 0.8365, 0.3475, 0.9533], ["O", 0.3748, 0.2959, 0.8744], ["O", 0.0469, 0.2421, 0.7866], ["O", 0.8348, 0.8914, 0.8179], ["Be", 0.9521, 0.0387, 0.919], ["O", 0.0119, 0.0023, 0.5302], ["Be", 0.9339, 0.9645, 0.7984], ["O", 0.3447, 0.5179, 0.858], ["Be", 0.7407, 0.2039, 0.6962], ["Be", 0.0466, 0.9172, 0.5697], ["Be", 0.0282, 0.1437, 0.7549], ["O", 0.4553, 0.2734, 0.5638], ["Be", 0.2927, 0.6747, 0.6504], ["O", 0.2897, 0.7012, 0.9045], ["Be", 0.5261, 0.1594, 0.5509], ["O", 0.0302, 0.7722, 0.6607], ["Be", 0.3041, 0.018, 0.5405], ["O", 0.6985, 0.5113, 0.9013], ["Be", 0.2309, 0.734, 0.9477], ["Be", 0.9554, 0.364, 0.9278], ["O", 0.1201, 0.8098, 0.5613], ["Be", 0.2554, 0.5943, 0.8794], ["O", 0.631, 0.6133, 0.9678], ["O", 0.9102, 0.42, 0.7979], ["Be", 0.8087, 0.4859, 0.7788], ["Be", 0.0721, 0.6724, 0.8517], ["Be", 0.3706, 0.3214, 0.7601], ["O", 0.2007, 0.1272, 0.8398], ["Be", 0.1859, 0.0321, 0.6171], ["O", 0.8015, 0.4775, 0.5485], ["Be", 0.5589, 0.7955, 0.6972], ["O", 0.3719, 0.8761, 0.6984], ["O", 0.5294, 0.0643, 0.9135], ["O", 0.4368, 0.0521, 0.5518], ["Be", 0.884, 0.0436, 0.7197], ["Be", 0.7343, 0.7551, 0.6492], ["O", 0.0226, 0.2371, 0.5586], ["O", 0.6855, 0.3277, 0.7015], ["Be", 0.3923, 0.7991, 0.7366], ["O", 0.2715, 0.2245, 0.766], ["Be", 0.8149, 0.8496, 0.9328], ["Be", 0.1059, 0.4298, 0.8641], ["Be", 0.4062, 0.0112, 0.5984], ["O", 0.4506, 0.228, 0.9491], ["O", 0.6716, 0.113, 0.6713], ["Be", 0.133, 0.8624, 0.8218], ["Be", 0.88, 0.7249, 0.5787], ["Be", 0.4787, 0.3077, 0.8391], ["O", 0.1102, 0.7309, 0.8052], ["O", 0.625, 0.0077, 0.7898], ["O", 0.8505, 0.1181, 0.9343], ["O", 0.664, 0.1716, 0.9741], ["O", 0.5018, 0.6286, 0.9007], ["Be", 0.2305, 0.6893, 0.7829], ["O", 0.1382, 0.6594, 0.9701], ["O", 0.6044, 0.4088, 0.603], ["O", 0.7734, 0.9616, 0.7232], ["O", 0.9658, 0.367, 0.7175], ["Be", 0.2081, 0.2172, 0.5675], ["Be", 0.3979, 0.3432, 0.9276], ["O", 0.2112, 0.3504, 0.561], ["O", 0.8853, 0.9365, 0.8983], ["O", 0.5976, 0.1323, 0.5057], ["Be", 0.7075, 0.6281, 0.9259], ["O", 0.6068, 0.7269, 0.6591], ["Be", 0.2519, 0.2629, 0.641], ["Be", 0.5369, 0.2908, 0.6038], ["Be", 0.174, 0.5115, 0.7487], ["O", 0.6142, 0.1652, 0.593], ["O", 0.4699, 0.0255, 0.6399], ["O", 0.8553, 0.9051, 0.4867], ["O", 0.2068, 0.2213, 0.9171], ["Be", 0.7854, 0.7784, 0.7983], ["Be", 0.8373, 0.8855, 0.6879], ["Be", 0.5752, 0.8072, 0.8365], ["Be", 0.9336, 0.5056, 0.5543], ["Be", 0.2423, 0.8156, 0.5869], ["Be", 0.6542, 0.9653, 0.7455], ["O", 0.661, 0.2639, 0.9025], ["O", 0.3358, 0.7315, 0.5612], ["O", 0.9395, 0.9754, 0.6766], ["O", 0.7129, 0.5027, 0.8111], ["Be", 0.2481, 0.2367, 0.8722], ["O", 0.1885, 0.9902, 0.6693], ["O", 0.9625, 0.6396, 0.556], ["Be", 0.9334, 0.8736, 0.8593], ["O", 0.9849, 0.7516, 0.8713], ["O", 0.0357, 0.9476, 0.8325], ["Be", 0.5856, 0.4917, 0.8136], ["Be", 0.5639, 0.1277, 0.6401], ["Be", 0.9732, 0.3395, 0.7671], ["O", 0.5002, 0.2478, 0.6538], ["Be", 0.7509, 0.532, 0.8567], ["Be", 0.7677, 0.431, 0.6948], ["Be", 0.3157, 0.3914, 0.8438], ["Be", 0.5432, 0.554, 0.9371], ["Be", 0.2875, 0.4237, 0.5916], ["Be", 0.4272, 0.7375, 0.8928], ["O", 0.8602, 0.1746, 0.713], ["Be", 0.5281, 0.0869, 0.8062], ["Be", 0.5556, 0.3135, 0.6938], ["O", 0.2825, 0.8385, 0.9702], ["Be", 0.3575, 0.9056, 0.9394], ["O", 0.5026, 0.5723, 0.7928], ["O", 0.0756, 0.0495, 0.9058], ["Be", 0.9647, 0.2415, 0.6912], ["O", 0.279, 0.9611, 0.5881], ["O", 0.8106, 0.5262, 0.7301], ["O", 0.2169, 0.1269, 0.5301], ["Be", 0.7466, 0.1628, 0.596], ["O", 0.2039, 0.4073, 0.7207], ["O", 0.7093, 0.6799, 0.5233], ["O", 0.8005, 0.2874, 0.5906], ["O", 0.875, 0.5673, 0.8592], ["Be", 0.5278, 0.6634, 0.6295], ["O", 0.8821, 0.8609, 0.5718], ["Be", 0.5408, 0.4929, 0.5705], ["O", 0.8244, 0.7466, 0.6953], ["O", 0.2143, 0.1663, 0.6118], ["O", 0.366, 0.3636, 0.4917], ["O", 0.4746, 0.8435, 0.9298], ["Be", 0.7317, 0.3947, 0.6129], ["O", 0.7492, 0.8945, 0.6454], ["O", 0.9863, 0.4231, 0.5977], ["O", 0.0919, 0.1766, 0.7131], ["O", 0.7956, 0.7183, 0.9162], ["O", 0.3904, 0.4846, 0.5686], ["Be", 0.8979, 0.9301, 0.5304], ["Be", 0.4101, 0.2089, 0.6926], ["Be", 0.1831, 0.1113, 0.687], ["Be", 0.104, 0.0449, 0.8592], ["Be", 0.1692, 0.2393, 0.8058], ["Be", 0.4011, 0.6264, 0.5826], ["Be", 0.6854, 0.9833, 0.678], ["Be", 0.9472, 0.0775, 0.6309], ["O", 0.0588, 0.3485, 0.9568], ["Be", 0.5563, 0.6825, 0.7762], ["O", 0.9653, 0.0321, 0.7607], ["Be", 0.7675, 0.2303, 0.9423], ["Be", 0.2292, 0.4658, 0.6765], ["O", 0.2482, 0.7904, 0.6367], ["O", 0.5071, 0.7391, 0.7367], ["Be", 0.8872, 0.6752, 0.8855], ["O", 0.5311, 0.8242, 0.5287], ["Be", 0.9262, 0.4831, 0.6361], ["Be", 0.7052, 0.5478, 0.5289], ["O", 0.9701, 0.2083, 0.642], ["Be", 0.4562, 0.9857, 0.6903]]}, "definitions": "The barrier for holes is the channel's valence edge less the insulator's, and that for electrons is the insulator's conduction edge less the channel's. By our own rule, the glass's valence edge passes over one filled level for every 20 anions, which in oxides usually puts it 0.2 to 0.7 eV under the highest, and with nitrogen can put it further. Its conduction edge passes over up to as many empty levels that are spread over fewer than ten atoms.", "run_times": ["r²SCAN and HSE06 on the channel's crystal in our DFT code (8 atoms): 28 s on 16 vCPUs (AMD EPYC).", "melt, quench and vibrations of the glass with PET-MAD, 6 runs (152 atoms): 3,662 to 5,825 s each on 4 vCPUs (AMD EPYC).", "r²SCAN relaxation of the glass in our DFT code, 6 runs (152 atoms): 61 to 230 s each on 16 vCPUs (AMD EPYC, Intel Xeon).", "levels of the glass in our DFT code, once with HSE06 and twice with dielectric-dependent PBE0, 6 runs (152 atoms): 126 to 235 s each on 16 vCPUs (AMD EPYC, Intel Xeon).", "melt and quench of the insulator on the channel with PET-MAD, 10 runs (310 atoms): 820 to 2,294 s each on 16 vCPUs (AMD EPYC, Intel Xeon).", "r²SCAN relaxation of the stack in our DFT code, 10 runs (310 atoms): 160 to 337 s each on 16 vCPUs (AMD EPYC, Intel Xeon)."]}